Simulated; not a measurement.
{"formula": "Sc2O2Te", "space_group": "P6_3/mmc", "property": "plasma frequency and Fermi velocity", "method": {"name": "r²SCAN", "program": "The DFT code and BoltzTraP2 26.3.1", "known_error": "In our tests on 28 metals, its plasma frequencies missed the measured ones by 13% in the median and were mostly too high, most of all in the magnets Fe and FeSn, at 1.7 and 2.6 times the measured."}, "caution": "Some of these results are doubtful; see the notes after them.", "values": {"plasma_frequency_eV": null, "rms_fermi_velocity_1e5_m_per_s": null, "resistivity_times_mean_free_path_1e-16_ohm_m2": null}, "structure": {"cell": {"a": 3.669, "c": 13.609}, "sites": [["Sc", "4f", "1/3", "2/3", 0.0944], ["O", "4f", "1/3", "2/3", 0.5599], ["Te", "2b", 0, 0, 0.25]], "relaxed_in": "r²SCAN", "starting_structure": "a calculated one from the Alexandria database"}, "ground_state": {"method": "r²SCAN", "program": "dft", "energy_above_hull_meV_per_atom": 102, "magnetic_order": "none"}, "notes_on_the_results": {"notes": ["BoltzTraP2 interpolated the bands from 260 irreducible k-points. The sums over the Fermi surface are at 300 K, without spin–orbit coupling. The plasma frequency is Drude's, unscreened. All electrons are taken to have one mean free path λ, which isn't calculated. Correlations that make electrons heavier are left out. The figures below failed a check, so they are only a guide, and aren't given as values.", "The plasma frequency is 0.23 eV in the ab plane and 0.14 along c, with a root mean square of 0.21. The root-mean-square velocity is 1.63 × 10⁵ m/s. On their own k-mesh, these sums have 0.010 states per eV and atom at the Fermi level.", "The resistivity times λ is 1700 × 10⁻¹⁶ Ω m² in the ab plane and 3600 along c, with a harmonic mean of 2100. A product of over 999 isn't given as a value, since it is only rough, and the k-mesh's noise can make it far too low.", "With under 0.02 states per eV and atom at the Fermi level the sums are unsure, since the k-meshes may miss or misjudge such small pockets of carriers. The valence and conduction bands overlap by next to nothing, if at all, so the number of carriers depends strongly on the temperature.", "A plasma frequency under 0.2 eV may be mostly the k-mesh's noise.", "The remaining notes are on the crystal's structure and ground state.", "Another structure of this formula, one built by analogy with a form of Y₂O₂Te, in space group I4/mmm, lies 55 meV per atom below the crystal.", "The ground state's bands, in r²SCAN, touch or overlap only slightly, and that functional can close a real gap.", "Spin–orbit coupling takes the ground state's density of states at the Fermi level from 0.02 to 0.04 per eV per atom."]}, "run_times": {"this_property": ["r²SCAN single point with band energies, 2 runs (10 atoms, 243 k-points): 16 s (bands at 63 k-points) and 19 s (bands at 111 k-points) on 4 vCPUs (Intel Xeon).", "r²SCAN single point with band energies, 3 runs (10 atoms, 243 k-points): from 7 s (bands at 260 k-points) to 17 s (bands at 320 k-points) on 16 vCPUs (Intel Xeon), summing to 36 s.", "BoltzTraP2, band interpolation and Boltzmann transport, 3 runs (10 atoms, 6 bands): from 4 s (63 irreducible k-points) to 4 s (260 irreducible k-points) on 4 vCPUs (AMD EPYC), summing to 12 s.", "Together these used 13 vCPU-minutes."]}}